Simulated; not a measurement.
{"formula": "Na2PtH2", "space_group": "I4/mmm", "property": "relaxed structure and formation energy", "method": {"name": "r²SCAN", "program": "our DFT code", "known_error": "On compounds other than oxides and halides in our tests, it missed measured formation enthalpies by 0.06 eV per atom and volumes by 1.6% on average. Its competing phases and elements may have used any of our builds. Put on one zero, their energies agreed within 0.13 meV per atom in nine of ten, but about one magnetic run in fifty ended in another state."}, "notes": ["A learned potential took the relaxation's first steps, and DFT finished it. No distortion of lower symmetry was looked for, except any that an order of spins or orbitals brings, so the crystal may be unstable against one.", "The values with spin–orbit coupling rest on a further run, with no atom moved. All the others leave it out. In our tests on six compounds, our DFT code and VASP differed by 0.01 eV per atom on average in the coupling's effect on the formation energy.", "The hull is built from a list of measured and predicted phases of these elements, in the same method. Most of those were relaxed by a learned potential and then loosely by DFT, which in a few left the potential's cell as it was.", "In our tests the cohesive energies of 22 transition metals missed by 0.4 eV per atom on average, and a compound carries its elements' errors in proportion.", "The states at the Fermi level are averaged over about 0.1 eV.", "The formation energy leaves out zero-point energy, which matters with so much hydrogen.", "The formation energy is relative to bcc Na, fcc Pt and H₂ molecules."], "values": {"formation_energy_eV_per_atom": -0.378, "energy_above_hull_meV_per_atom": 2, "cohesive_energy_eV_per_atom": 2.88, "band_gap_eV": 0.0, "states_at_fermi_level_per_eV_per_atom": 0.05, "unenhanced_sommerfeld_coefficient_mJ_per_K2_per_mol_of_atoms": 0.12, "density_g_per_cm3": 5.69, "volume_Å3_per_atom": 14.18, "magnetic_order": "none", "formation_energy_with_spin_orbit_eV_per_atom": -0.354, "band_gap_with_spin_orbit_eV": 0.0, "states_at_fermi_level_with_spin_orbit_per_eV_per_atom": 0.06, "dimensions_of_bonding": 3, "is_polar": false, "nearest_neighbours_Å": {"Pt–H": 1.66, "Na–H": 2.34}, "neighbours": {"Na": "5 H (1 at 2.34 and 4 at 2.55 Å) [NaH₅ square pyramid]", "Pt": "2 H at 1.66 Å (180° apart)", "H": "1 Pt at 1.66 Å and 5 Na (1 at 2.34 and 4 at 2.55 Å)"}, "shortest_distances_of_other_pairs_Å": {"Na–Pt": 2.94, "Na–Na": 2.97, "Pt–Pt": 3.59}, "lowest_mixture_of_other_formulas": [{"formula": "Na2PtH4", "space_group": "I4/mmm", "share_of_atoms": 0.7, "formation_energy_eV_per_atom": -0.448, "structure_is_from": "the Materials Project"}, {"formula": "NaPt", "space_group": "P6_3/mmc", "share_of_atoms": 0.2, "formation_energy_eV_per_atom": -0.33, "structure_is_from": "Alexandria"}, {"formula": "Na", "share_of_atoms": 0.1}], "energy_above_that_mixture_meV_per_atom": 2}, "structure": {"cell": {"a": 3.595, "c": 10.972}, "sites": [["Na", "4e", 0, 0, 0.3648], ["Pt", "2a", 0, 0, 0], ["H", "4e", 0, 0, 0.1513]], "relaxed_in": "r²SCAN", "before_relaxation": {"source": "a calculated one, made by putting other elements into a structure from the Materials Project or the Crystallography Open Database and relaxing it with the learned potential PET-OMat", "space_group": "I4/mmm", "cell": {"a": 3.632, "c": 11.158}, "sites": [["Na", "4e", 0, 0, 0.3652], ["Pt", "2a", 0, 0, 0], ["H", "4e", 0, 0, 0.15]]}}, "notes_on_the_results": {"notes": ["Through its 5 H, Na shares edges with 8 Na, and corners with 4 Na (Na–H–Na 172°). That count leaves out Pt.", "No other structure of this formula was found to lie lower.", "The relaxed crystal is itself among the listed phases, one built by analogy with a form of Na₂PdH₂.", "No moments survive from a start with parallel spins.", "It has no gap, as the valence and conduction bands overlap, by at least 0.27 eV.", "With spin–orbit coupling it has no gap, as the valence and conduction bands overlap by at least 0.35 eV. Without it there is none, as they overlap by at least 0.27 eV. The two overlaps come from different k-points, so a change in them needn't all be the coupling's."]}, "run_times": {"relaxation_and_ground_state": ["The learned potential PET-MAD, first guess at the structure, which DFT may not use (5 atoms): 14 s on 4 vCPUs (AMD EPYC).", "Our DFT code, r²SCAN single point, 5 runs (5 atoms): from 6 s (512 k-points) to 8 s (512 k-points, spin-polarised, light settings) on 4 vCPUs (Intel Xeon), summing to 34 s.", "Our DFT code, r²SCAN relaxation (5 atoms, 243 k-points, 5 steps): 8 s on 4 vCPUs (Intel Xeon).", "Our DFT code, r²SCAN single point with band energies, 3 runs (5 atoms, 800 k-points): from 7 s (bands at 25 k-points) to 14 s (bands at 283 k-points) on 4 vCPUs (Intel Xeon), summing to 28 s.", "Our DFT code, r²SCAN single point with band energies (5 atoms, 800 k-points, bands at 848 k-points): 6 s on 16 vCPUs (Intel Xeon).", "Our DFT code, r²SCAN single point with density of states (5 atoms, 243 k-points, 1,944-point k-mesh for the density of states): 10 s on 4 vCPUs (Intel Xeon).", "Our DFT code, r²SCAN+SOC single point with density of states (5 atoms, 243 k-points, 1,944-point k-mesh for the density of states): 11 s on 16 vCPUs (Intel Xeon).", "Our DFT code, r²SCAN+SOC single point with band energies (5 atoms, 243 k-points, bands at 11 k-points): 7 s on 4 vCPUs (Intel Xeon).", "Together these used 11 vCPU-minutes."]}}